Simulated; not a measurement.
{"formula": "Dy2OS2", "space_group": "P2_1/c", "property": "point defect", "of": {"defect": "Mg on Dy's site", "site": ["Dy", "4e", 0.0763, 0.1434, 0.3218]}, "method": {"name": "r²SCAN supercell at one k-point, searched from several starting structures in PBEsol, corrected for its size, and set against HSE06's band edges", "program": "VASP 6.6.1, with our DFT code for the band edges and the permittivity, and pydefect 0.10.1 for the correction", "known_error": "Twenty-four acceptors' levels were 0.26 eV from measured ones on average, and mostly too deep, and localised holes were up to 0.8 eV too deep; formation energies were 0.5 eV off for Schottky and Frenkel pairs, nearly all in halides, and a like calculation of neutral oxygen vacancies was 0.8 eV off."}, "notes": ["Aligned by the mean electrostatic potential, HSE06's valence-band top lies 0.41 eV below r²SCAN's, and its conduction-band bottom 0.18 eV above r²SCAN's, whose gap is 2.96 eV with the supercell's settings. The 4f electrons of Dy are held in the core, so any band edge, level or trapping that they would bring is left out. Unless it is said below, a deep level stays put while those edges move, so its depth changes by that edge's shift.", "The remaining notes are on the crystal's structure and ground state.", "Dy is calculated as trivalent, with its 4f electrons held in the core, so their moment and levels are left out. Its PAW file is pslibrary's, regenerated with an added f projector that was set by agreement with VASP.", "The gap in r²SCAN is usually too narrow, but the 4f levels that are left out, above all Pr's and Tb's, can really lie inside a wide gap, and make the real one narrower still."], "caution": "Some of these results are doubtful; see the notes after them.", "structure": {"cell": {"a": 8.256, "b": 6.879, "c": 6.849, "beta": 99.44}, "sites": [["Dy", "4e", 0.0763, 0.1434, 0.3218], ["Dy", "4e", 0.3613, 0.5539, 0.2497], ["O", "4e", 0.1166, 0.0871, 0.6498], ["S", "4e", 0.1801, 0.6344, 0.5754], ["S", "4e", 0.4236, 0.2229, 0.4697]], "relaxed_in": "r²SCAN", "starting_structure": "a measured one from the Crystallography Open Database"}, "values": {"host_band_gap_eV": 3.54, "stable_charges": [0, -1], "further_charges_may_be_stable": true, "transition_levels": [{"charges": "0/-1", "above_valence_band_eV": 0.36, "below_conduction_band_eV": 3.18, "kind": "hole localised at the defect"}], "formation_energy_with_fermi_level_at_valence_band_top_eV": {"0": 1.92, "-1": 2.28}, "formation_energy_with_fermi_level_in_mid_gap_eV": 0.51, "growth_for_these_energies": {"favours_the_defect": "most", "chemical_potentials_from_elements_at_0_K_eV": {"Mg": -3.31, "Dy": -5.96}, "in_equilibrium_with": ["the phases into which the crystal would decompose, in its place", "solid Dy₂S₃ (structure by analogy)", "solid Dy₆S₁₁ (structure by analogy)", "solid MgS from the Materials Project"]}, "unpaired_electrons_outside_4f_shells": {"0": 1, "-1": 0}, "capture_of_a_carrier": {"charge_before": 0, "captures": "electron", "zero_phonon_line_eV": 3.18, "relaxation_energy_eV": 0.76, "mean_phonon_energy_meV": 30, "huang_rhys_factor": 25.4, "classical_barrier_to_nonradiative_capture_eV": 1.94, "emission_peak_if_radiative_eV": 2.43, "emission_width_at_300_K_eV": 0.49}}, "ground_state": {"method": "r²SCAN", "program": "our DFT code", "energy_above_hull_meV_per_atom": 9, "magnetic_order_without_4f_moments": "none"}, "notes_on_the_results": {"notes": ["Charges from +1 to −1 were calculated, in a supercell of 60 atoms whose images lie 9.7 Å apart. There, at one mean-value k-point, away from Γ, VASP relaxed ten defect structures with PBEsol, and then, with r²SCAN, the best at each charge that the defect held. A relaxation stops, often at its first step in the second functional, once it is predicted to gain under 4 meV more in the first or 8 meV in the second, and that gain is counted. One that runs out of steps may have up to 50 meV left. The size correction (after Kumagai and Oba) uses a static permittivity of 15.8 to 16.8 by axis. Of two sites it is on the one that is lowest at a charge of −1, by 0.02 eV in PBEsol. Its other charges were started only there, and on another site its levels may differ.", "At the level (0/−1) the hole is localised on a pair of S that were 3.58 Å apart. Its energy is taken from the orbital that it empties, in the distorted cell with that orbital filled, since r²SCAN would spread it out, and moves with the valence-band top from r²SCAN to HSE06. It isn't known whether the defect can turn positive, since no starting structure put a second hole into the first one's distortion.", "At a charge of −1, it has 3 O at 2.14 to 2.18 Å and 2 S at 2.70 to 2.75 Å, where Dy had 3 O at 2.25 to 2.28 Å and 3 S at 2.78 to 2.93 Å (of which 1 S is now 3.14 Å away). At a charge of 0 the defect has the localised hole. It is shared by two S, which close from 3.58 to 3.12 Å and hold 34% and 30% of its orbital.", "These energies put the crystal 9 meV per atom above its competing phases of other formulas, which is within the functional's error, so it is taken as level with them, which narrows the chemical potentials' range or fixes them.", "At a charge of 0 the defect can capture an electron from the conduction-band bottom, which frees 3.18 eV. The atoms then move, by 3.1 amu^½ Å in mass-weighted distance, and give 0.76 eV to phonons, so the emission peaks at 2.43 eV. Of that relaxation, 0.19 eV is the correction for the cell's size, mostly for the ions' polarisation beyond it. The motion and its forces are only those within the cell. By the forces that set off that motion, the phonons' mean energy is 30 meV, and so the Huang–Rhys factor is 25. That makes the band 0.35 eV wide at half its height in the cold, and 0.49 eV at 300 K. The two states' parabolas cross 1.9 eV up, which is the classical barrier to capture without light. Any error in HSE06's gap passes into these energies. Stiff modes rule the phonons' mean energy, so the Huang–Rhys factor is a lower bound. In our tests in GaN, this method's emission peaks were 0.15 to 0.9 eV too low.", "With the Fermi level at the valence-band top, the formation energy is 4.17 eV at a charge of +1. By these runs that charge is never stable, and in a larger cell the defect may not keep it.", "O₂ is taken as no richer than at 1000 K and 1 bar, and all else is at 0 K. With the Fermi level less than 1.26 eV below the conduction-band bottom its energy is below zero, so it would form until it had pushed the Fermi level back.", "Only the nearest neighbours are listed, so longer bonds may be left out. HSE06 often makes so wide a gap too narrow, by a few tenths of an eV or, in the widest, by over 2 eV, so levels may lie further from one edge or both than is given, and one just inside the true gap may be missed. The edges' error also passes into the formation energies of charged states, and of those with a shallow or localised carrier."]}, "run_times": {"this_property": ["Our DFT code, r²SCAN single point (20 atoms, 30 k-points): 12 s on 4 vCPUs (AMD EPYC).", "Our DFT code, HSE06 single point with band energies (20 atoms, 30 k-points, bands at 1 k-point): 2.5 min on 16 vCPUs (AMD EPYC).", "Our DFT code, r²SCAN single point with band energies (20 atoms, 54 k-points, bands at 4 k-points): 19 s on 4 vCPUs (AMD EPYC).", "Our DFT code, r²SCAN DFPT Γ-point phonons, permittivity and Born charges with their ground state (20 atoms, 30 k-points, 288-point k-mesh for the field's response in a reduced basis): 11 min on 16 vCPUs (AMD EPYC).", "pydefect, finite-size charge corrections, 19 runs: 2 to 6 s each on 4 vCPUs, summing to 62 s.", "Its runs, timed or not, include those on the perfect crystal, and any on an element, but not those behind its hull of competing phases."]}}